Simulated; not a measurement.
{"material": "amorphous Ti₀.₇Zr₀.₃O₂ on InSb", "family": "amorphous insulators on silicon, germanium and other cubic channels", "design": {"channel": "InSb", "host": "Ti", "guest": "Zr", "share": 0.3, "nitrogen": 0}, "what": "one periodic stack of amorphous Ti₀.₇Zr₀.₃O₂ and InSb(001), with two interfaces", "formula": "In48Ti42Zr18O132Sb40", "method": "A stack is periodic, with two abrupt interfaces on InSb(001), and has no native oxide, interlayer, hydrogen or fixed charge. Both of the channel's faces end in In. The insulator has just enough extra anions to take the electrons of the faces' cut bonds. The insulator was melted and quenched between the faces by the learned potential PET-MAD, with every mass set to 25 u, under restraints that keep the channel whole, its back bonds free of anions, the anions apart and the film unpolarised. Then r²SCAN relaxed it for up to about eight steps at one k-point, with the channel's inner planes held, and lined up the two sides by the potentials at their atoms. The insulator's edges are medians over 6 cells of the glass alone, which PET-MAD quenched and r²SCAN relaxed. They are from PBE0 with 1/ε∞ of exact exchange, in one snapshot of PET-MAD's zero-point and 300 K vibrations. The channel's edges are HSE06's at r²SCAN's lattice, with the valence edge raised as spin–orbit coupling raises r²SCAN's. The code is our DFT code, but for the channel's lattice and spin–orbit shift and the glass's ε∞, which are VASP's.", "check_against_measurements": {"summary": "This method failed its check, against internal photoemission from one group on 12 channels and photoemission from seven groups on silicon. Between channels, a change in the insulator's conduction edge over the channel's valence edge was 0.68 eV off (root mean square), where 0.5 was allowed and predicting no change gives 0.70. A change of insulator was 0.69 eV off for electrons, against 0.64, and 0.87 for holes, against 0.92. Without silica, both were about twice as far off as predicting no change. Against internal photoemission, the conduction edges of insulators other than silica lay 0.5 eV too low on silicon, on average, and 0.5 eV too high on germanium. Barriers for holes were 0.7 eV too high on average, and Al₂O₃'s and HfO₂'s on silicon 0.9 to 2.3 eV too high. Nine of the alloy channels weren't compared, SiGe among them. The channel's gap, which the barrier for electrons subtracts, is unchecked, as are the density, the permittivity and the bonds.", "properties": {}}, "caveats": ["The potential feels no long-range field, and it sets where the ions near the interface end up, and so the interface's dipole. Melting eight pairs again in r²SCAN moved their mean barriers by up to 0.7 eV, and the standard errors leave that out.", "A stack has a gap if r²SCAN gives it over 0.3 eV at its one k-point. The others are averaged in, and the mean is unsound if they are the majority.", "By our own rule, a cell is partly crystallised if its cations' strongest Bragg peak is over half a perfect crystal's. Glassy ones have 0.15 to 0.4 of it, and some lie between.", "The hybrid's gaps of these glasses can miss those of real films by about 2 eV either way. Silica's is 9.9 eV against a measured 8.9 (Afanas'ev and Stesmans, 2000)."], "caution": "Some of these results are doubtful; see the notes after them.", "this_stack": {"electron_barrier_ev": 1.637, "hole_barrier_ev": 2.957, "r2scan_gap_at_one_k_point_ev": 0.997}, "mean_of_all_stacks": {"electron_barrier_ev": 1.8, "hole_barrier_ev": 2.793, "percent_with_a_gap": 100.0}, "partly_crystallised": false, "strongest_bragg_peak_of_the_cations": 0.227, "mean_atom_of_the_channel_faces": {"bonds_to_insulator_anions": 2.5, "bonds_to_insulator_cations": 0.188, "bonds_along_the_face": 0.0, "share_with_under_four_bonds": 0.0}, "largest_force_left_ev_angstrom": 0.097, "quench_ps": 14.1, "structure_from_learned_potential": {"lattice_angstrom": [[13.113, 0.0, 0.0], [0.0, 13.113, 0.0], [0.0, 0.0, 34.349]], "sites_fractional": [["In", 0.0749, 0.0128, 0.4845], ["In", 0.2386, 0.2424, 0.4706], ["In", 0.9698, 0.4752, 0.4812], ["In", 0.2269, 0.7337, 0.4725], ["In", 0.5064, 0.9489, 0.4723], ["In", 0.7947, 0.2312, 0.4882], ["In", 0.5196, 0.4638, 0.4995], ["In", 0.8112, 0.7784, 0.4729], ["Sb", 0.111, 0.3715, 0.4267], ["Sb", 0.3851, 0.1122, 0.4342], ["Sb", 0.1339, 0.8793, 0.4248], ["Sb", 0.3786, 0.605, 0.4359], ["Sb", 0.6285, 0.3509, 0.4388], ["Sb", 0.8969, 0.1059, 0.4339], ["Sb", 0.6466, 0.8594, 0.4225], ["Sb", 0.8826, 0.6164, 0.4279], ["In", 0.9915, 0.2429, 0.3815], ["In", 0.2593, 0.0067, 0.3803], ["In", 0.0002, 0.7501, 0.3808], ["In", 0.2485, 0.4988, 0.3836], ["In", 0.5008, 0.248, 0.3843], ["In", 0.7569, 0.0082, 0.3819], ["In", 0.4912, 0.7382, 0.3837], ["In", 0.7383, 0.4913, 0.3854], ["Sb", 0.125, 0.125, 0.334], ["Sb", 0.375, 0.375, 0.334], ["Sb", 0.125, 0.625, 0.334], ["Sb", 0.375, 0.875, 0.334], ["Sb", 0.625, 0.125, 0.334], ["Sb", 0.875, 0.375, 0.334], ["Sb", 0.625, 0.625, 0.334], ["Sb", 0.875, 0.875, 0.334], ["In", 0.0, 0.0, 0.2863], ["In", 0.25, 0.25, 0.2863], ["In", 0.0, 0.5, 0.2863], ["In", 0.25, 0.75, 0.2863], ["In", 0.5, 0.0, 0.2863], ["In", 0.75, 0.25, 0.2863], ["In", 0.5, 0.5, 0.2863], ["In", 0.75, 0.75, 0.2863], ["Sb", 0.125, 0.375, 0.2386], ["Sb", 0.375, 0.125, 0.2386], ["Sb", 0.125, 0.875, 0.2386], ["Sb", 0.375, 0.625, 0.2386], ["Sb", 0.625, 0.375, 0.2386], ["Sb", 0.875, 0.125, 0.2386], ["Sb", 0.625, 0.875, 0.2386], ["Sb", 0.875, 0.625, 0.2386], ["In", 0.0, 0.25, 0.1909], ["In", 0.25, 0.0, 0.1909], ["In", 0.0, 0.75, 0.1909], ["In", 0.25, 0.5, 0.1909], ["In", 0.5, 0.25, 0.1909], ["In", 0.75, 0.0, 0.1909], ["In", 0.5, 0.75, 0.1909], ["In", 0.75, 0.5, 0.1909], ["Sb", 0.125, 0.125, 0.1432], ["Sb", 0.375, 0.375, 0.1432], ["Sb", 0.125, 0.625, 0.1432], ["Sb", 0.375, 0.875, 0.1432], ["Sb", 0.625, 0.125, 0.1432], ["Sb", 0.875, 0.375, 0.1432], ["Sb", 0.625, 0.625, 0.1432], ["Sb", 0.875, 0.875, 0.1432], ["In", 0.9961, 0.0027, 0.0957], ["In", 0.252, 0.2519, 0.0956], ["In", 0.9995, 0.5, 0.0933], ["In", 0.2492, 0.7482, 0.0945], ["In", 0.5008, 0.0015, 0.0958], ["In", 0.743, 0.2564, 0.0951], ["In", 0.4959, 0.5039, 0.0924], ["In", 0.7477, 0.7505, 0.0923], ["Sb", 0.1305, 0.3747, 0.0466], ["Sb", 0.3854, 0.1341, 0.0495], ["Sb", 0.1282, 0.8868, 0.0475], ["Sb", 0.3683, 0.6355, 0.0413], ["Sb", 0.6133, 0.3675, 0.0453], ["Sb", 0.8599, 0.1164, 0.0487], ["Sb", 0.6203, 0.8848, 0.0438], ["Sb", 0.8775, 0.6281, 0.0452], ["In", 0.0037, 0.2311, 0.008], ["In", 0.2376, 0.033, 0.002], ["In", 0.9875, 0.7828, 0.0006], ["In", 0.2373, 0.51, 0.9912], ["In", 0.5097, 0.2223, 0.9854], ["In", 0.7634, 0.9862, 0.9907], ["In", 0.4462, 0.8223, 0.9991], ["In", 0.7165, 0.5225, 0.0025], ["O", 0.14, 0.5885, 0.9005], ["O", 0.2632, 0.3951, 0.5896], ["O", 0.3973, 0.6986, 0.6758], ["Ti", 0.6199, 0.8288, 0.5417], ["O", 0.5665, 0.0541, 0.6238], ["O", 0.5154, 0.1102, 0.9407], ["O", 0.2706, 0.154, 0.6628], ["Zr", 0.7566, 0.5582, 0.6465], ["O", 0.3664, 0.0648, 0.7479], ["Ti", 0.3683, 0.49, 0.5741], ["O", 0.4137, 0.5472, 0.6157], ["Zr", 0.7679, 0.2755, 0.945], ["O", 0.6868, 0.8012, 0.7307], ["O", 0.9863, 0.3202, 0.8523], ["O", 0.5949, 0.5552, 0.8203], ["Ti", 0.9106, 0.9483, 0.8733], ["O", 0.1158, 0.0227, 0.6639], ["O", 0.856, 0.8516, 0.9791], ["O", 0.215, 0.9945, 0.5936], ["O", 0.2072, 0.394, 0.9466], ["O", 0.65, 0.1485, 0.8591], ["Zr", 0.1218, 0.3477, 0.8212], ["O", 0.6622, 0.5146, 0.5179], ["O", 0.9795, 0.4748, 0.9164], ["O", 0.682, 0.3564, 0.8118], ["O", 0.4264, 0.1766, 0.8158], ["O", 0.3734, 0.7379, 0.5857], ["O", 0.1355, 0.9024, 0.531], ["O", 0.3635, 0.9446, 0.9753], ["Ti", 0.8727, 0.8991, 0.7702], ["Zr", 0.2499, 0.9058, 0.8263], ["O", 0.2026, 0.6125, 0.6621], ["Zr", 0.7795, 0.7777, 0.934], ["O", 0.7314, 0.1209, 0.952], ["Ti", 0.7653, 0.45, 0.5377], ["Zr", 0.0318, 0.3191, 0.9092], ["O", 0.8009, 0.424, 0.6704], ["Ti", 0.4309, 0.7147, 0.5378], ["O", 0.2454, 0.7468, 0.8041], ["Zr", 0.5076, 0.415, 0.9215], ["Ti", 0.6137, 0.1484, 0.662], ["O", 0.9828, 0.1642, 0.8961], ["O", 0.2656, 0.282, 0.8183], ["O", 0.1431, 0.4882, 0.7999], ["Ti", 0.4989, 0.2713, 0.5856], ["O", 0.7802, 0.2895, 0.8899], ["Zr", 0.0881, 0.1736, 0.6773], ["O", 0.5134, 0.7967, 0.5044], ["Zr", 0.9133, 0.0612, 0.5777], ["O", 0.1721, 0.1315, 0.5061], ["Zr", 0.377, 0.0336, 0.9256], ["O", 0.9772, 0.9733, 0.7548], ["O", 0.1531, 0.39, 0.8749], ["O", 0.4071, 0.8999, 0.8062], ["Zr", 0.4966, 0.6832, 0.6247], ["O", 0.5028, 0.9451, 0.9101], ["Ti", 0.6975, 0.9658, 0.6292], ["O", 0.638, 0.4308, 0.8868], ["O", 0.1511, 0.2183, 0.9203], ["Ti", 0.3103, 0.597, 0.6935], ["O", 0.3397, 0.8492, 0.7315], ["O", 0.0622, 0.7661, 0.9425], ["Zr", 0.3708, 0.6821, 0.9019], ["Ti", 0.318, 0.1706, 0.7867], ["Ti", 0.4411, 0.947, 0.7581], ["O", 0.502, 0.1739, 0.6903], ["O", 0.4076, 0.2782, 0.6231], ["O", 0.9483, 0.2314, 0.6837], ["O", 0.265, 0.7849, 0.9158], ["O", 0.0914, 0.5024, 0.5186], ["O", 0.4672, 0.727, 0.9495], ["Ti", 0.2235, 0.7929, 0.7497], ["O", 0.559, 0.7188, 0.5694], ["O", 0.8671, 0.8271, 0.8912], ["O", 0.6152, 0.6011, 0.643], ["O", 0.7986, 0.8738, 0.6361], ["O", 0.305, 0.1532, 0.9644], ["Ti", 0.905, 0.5892, 0.5757], ["O", 0.4881, 0.1534, 0.5596], ["O", 0.6862, 0.6795, 0.9769], ["O", 0.1413, 0.7821, 0.7087], ["O", 0.4298, 0.5744, 0.5309], ["O", 0.8741, 0.5537, 0.526], ["O", 0.9438, 0.8601, 0.4932], ["Ti", 0.4798, 0.9007, 0.8588], ["O", 0.1328, 0.143, 0.732], ["O", 0.3504, 0.2561, 0.7394], ["Ti", 0.6462, 0.5626, 0.8691], ["O", 0.0003, 0.7823, 0.6447], ["O", 0.3064, 0.5794, 0.8592], ["O", 0.0133, 0.9663, 0.913], ["O", 0.2006, 0.9952, 0.9296], ["O", 0.7403, 0.7939, 0.5254], ["O", 0.2327, 0.0681, 0.8082], ["O", 0.3614, 0.4677, 0.7014], ["Ti", 0.0449, 0.6183, 0.9355], ["Zr", 0.2658, 0.8598, 0.5713], ["O", 0.7217, 0.5646, 0.7587], ["Zr", 0.1477, 0.7515, 0.6519], ["O", 0.6146, 0.9532, 0.8513], ["O", 0.9426, 0.9088, 0.5767], ["O", 0.0764, 0.1017, 0.9802], ["O", 0.8482, 0.9199, 0.8218], ["O", 0.4573, 0.7686, 0.8655], ["Ti", 0.2886, 0.2719, 0.9358], ["Ti", 0.8331, 0.291, 0.6653], ["O", 0.1007, 0.7067, 0.512], ["O", 0.6335, 0.9091, 0.5865], ["O", 0.7977, 0.0244, 0.8803], ["O", 0.7978, 0.4921, 0.59], ["O", 0.57, 0.9933, 0.7697], ["Ti", 0.4085, 0.8556, 0.6771], ["O", 0.0047, 0.0402, 0.8345], ["O", 0.3219, 0.5566, 0.9369], ["O", 0.9991, 0.0819, 0.531], ["Zr", 0.7312, 0.0371, 0.8226], ["O", 0.0336, 0.553, 0.5889], ["O", 0.3511, 0.382, 0.8904], ["O", 0.2673, 0.8564, 0.6439], ["O", 0.1377, 0.8675, 0.8629], ["Ti", 0.8994, 0.7984, 0.6121], ["O", 0.7222, 0.218, 0.6814], ["O", 0.0842, 0.3, 0.5467], ["O", 0.3447, 0.1811, 0.8937], ["O", 0.4694, 0.3898, 0.5556], ["Ti", 0.2387, 0.0061, 0.6442], ["O", 0.6997, 0.3196, 0.5479], ["O", 0.4052, 0.944, 0.572], ["O", 0.2667, 0.3644, 0.509], ["O", 0.5099, 0.5712, 0.899], ["Ti", 0.6481, 0.9344, 0.7287], ["O", 0.7703, 0.0749, 0.6104], ["O", 0.4105, 0.3287, 0.9584], ["O", 0.9563, 0.7225, 0.5641], ["O", 0.5653, 0.5133, 0.9659], ["Ti", 0.7403, 0.2235, 0.5829], ["Zr", 0.6369, 0.0371, 0.9092], ["O", 0.1492, 0.2967, 0.6516], ["O", 0.6187, 0.2419, 0.6151], ["O", 0.348, 0.9659, 0.8706], ["Ti", 0.0194, 0.826, 0.5339], ["O", 0.8882, 0.6443, 0.9367], ["Ti", 0.1755, 0.4077, 0.5425], ["O", 0.5787, 0.9761, 0.5249], ["O", 0.9309, 0.2857, 0.9568], ["O", 0.8061, 0.6442, 0.691], ["Ti", 0.6407, 0.4705, 0.7823], ["Ti", 0.1231, 0.6256, 0.5567], ["O", 0.3715, 0.0002, 0.6749], ["Ti", 0.4038, 0.3963, 0.7433], ["Ti", 0.3729, 0.1348, 0.6996], ["Ti", 0.6624, 0.2933, 0.8581], ["O", 0.0252, 0.1369, 0.6019], ["O", 0.5052, 0.8321, 0.6427], ["O", 0.0563, 0.2081, 0.8009], ["O", 0.6688, 0.6819, 0.9035], ["O", 0.7591, 0.9822, 0.7615], ["O", 0.3543, 0.471, 0.7824], ["O", 0.7878, 0.5472, 0.8698], ["O", 0.314, 0.7897, 0.5191], ["O", 0.2302, 0.1912, 0.5835], ["O", 0.6697, 0.0114, 0.6827], ["Ti", 0.5785, 0.6427, 0.9453], ["O", 0.1703, 0.912, 0.7747], ["O", 0.8062, 0.1487, 0.5433], ["Ti", 0.1468, 0.8613, 0.9145], ["O", 0.5118, 0.892, 0.7144], ["O", 0.8734, 0.7613, 0.7597], ["O", 0.2426, 0.5571, 0.5565], ["O", 0.8327, 0.6695, 0.6141], ["Ti", 0.8494, 0.5204, 0.916], ["O", 0.6147, 0.3083, 0.9485], ["O", 0.832, 0.1531, 0.8174], ["Ti", 0.1101, 0.1681, 0.5565], ["Ti", 0.082, 0.087, 0.9279], ["Ti", 0.9554, 0.1727, 0.8399], ["Zr", 0.0897, 0.0594, 0.7777], ["Zr", 0.2602, 0.5828, 0.801], ["Ti", 0.5169, 0.0163, 0.5729], ["Ti", 0.2431, 0.4885, 0.8987], ["O", 0.2681, 0.6394, 0.7422], ["Ti", 0.387, 0.2675, 0.8569], ["O", 0.54, 0.4185, 0.751], ["O", 0.0954, 0.5832, 0.9805], ["O", 0.7824, 0.445, 0.9534], ["O", 0.5175, 0.3006, 0.8708], ["O", 0.1597, 0.744, 0.5879], ["O", 0.6958, 0.9124, 0.9388], ["Ti", 0.7701, 0.6877, 0.7371], ["O", 0.8398, 0.274, 0.6115], ["O", 0.8522, 0.3755, 0.5004], ["Ti", 0.261, 0.2756, 0.6217]]}, "structure_after_r2scan": {"lattice_angstrom": [[13.113, 0.0, 0.0], [0.0, 13.113, 0.0], [0.0, 0.0, 34.349]], "sites_fractional": [["In", 0.0832, 0.0155, 0.4845], ["In", 0.2474, 0.2442, 0.4713], ["In", 0.9772, 0.4763, 0.4826], ["In", 0.2354, 0.7347, 0.4728], ["In", 0.5159, 0.9547, 0.4725], ["In", 0.8011, 0.2372, 0.4864], ["In", 0.5281, 0.4698, 0.4995], ["In", 0.8161, 0.7855, 0.4726], ["Sb", 0.1141, 0.3694, 0.428], ["Sb", 0.3908, 0.1132, 0.4346], ["Sb", 0.1396, 0.8798, 0.4252], ["Sb", 0.3818, 0.6026, 0.4362], ["Sb", 0.6334, 0.353, 0.4397], ["Sb", 0.9006, 0.1059, 0.4338], ["Sb", 0.6511, 0.8605, 0.4221], ["Sb", 0.8873, 0.6186, 0.4299], ["In", 0.9931, 0.2438, 0.3813], ["In", 0.2622, 0.0093, 0.3803], ["In", 0.0019, 0.7515, 0.3813], ["In", 0.2487, 0.4991, 0.3838], ["In", 0.5046, 0.251, 0.3843], ["In", 0.7594, 0.0114, 0.3815], ["In", 0.4913, 0.7381, 0.3839], ["In", 0.7429, 0.4951, 0.386], ["Sb", 0.125, 0.125, 0.334], ["Sb", 0.375, 0.375, 0.334], ["Sb", 0.125, 0.625, 0.334], ["Sb", 0.375, 0.875, 0.334], ["Sb", 0.625, 0.125, 0.334], ["Sb", 0.875, 0.375, 0.334], ["Sb", 0.625, 0.625, 0.334], ["Sb", 0.875, 0.875, 0.334], ["In", 0.0, 0.0, 0.2863], ["In", 0.25, 0.25, 0.2863], ["In", 0.0, 0.5, 0.2863], ["In", 0.25, 0.75, 0.2863], ["In", 0.5, 0.0, 0.2863], ["In", 0.75, 0.25, 0.2863], ["In", 0.5, 0.5, 0.2863], ["In", 0.75, 0.75, 0.2863], ["Sb", 0.125, 0.375, 0.2386], ["Sb", 0.375, 0.125, 0.2386], ["Sb", 0.125, 0.875, 0.2386], ["Sb", 0.375, 0.625, 0.2386], ["Sb", 0.625, 0.375, 0.2386], ["Sb", 0.875, 0.125, 0.2386], ["Sb", 0.625, 0.875, 0.2386], ["Sb", 0.875, 0.625, 0.2386], ["In", 0.0, 0.25, 0.1909], ["In", 0.25, 0.0, 0.1909], ["In", 0.0, 0.75, 0.1909], ["In", 0.25, 0.5, 0.1909], ["In", 0.5, 0.25, 0.1909], ["In", 0.75, 0.0, 0.1909], ["In", 0.5, 0.75, 0.1909], ["In", 0.75, 0.5, 0.1909], ["Sb", 0.125, 0.125, 0.1432], ["Sb", 0.375, 0.375, 0.1432], ["Sb", 0.125, 0.625, 0.1432], ["Sb", 0.375, 0.875, 0.1432], ["Sb", 0.625, 0.125, 0.1432], ["Sb", 0.875, 0.375, 0.1432], ["Sb", 0.625, 0.625, 0.1432], ["Sb", 0.875, 0.875, 0.1432], ["In", 0.9964, 0.0022, 0.0957], ["In", 0.2506, 0.2535, 0.0954], ["In", 0.9989, 0.5004, 0.0935], ["In", 0.2479, 0.7492, 0.0944], ["In", 0.5017, 0.0007, 0.0957], ["In", 0.7413, 0.2575, 0.0955], ["In", 0.4941, 0.5052, 0.0927], ["In", 0.7468, 0.7509, 0.0924], ["Sb", 0.127, 0.3731, 0.0454], ["Sb", 0.3848, 0.1342, 0.0496], ["Sb", 0.1252, 0.8847, 0.0465], ["Sb", 0.365, 0.6342, 0.0409], ["Sb", 0.6102, 0.3666, 0.045], ["Sb", 0.8574, 0.1149, 0.0489], ["Sb", 0.6188, 0.8833, 0.0428], ["Sb", 0.8755, 0.6269, 0.0447], ["In", 0.9997, 0.2285, 0.0075], ["In", 0.2359, 0.0325, 0.0028], ["In", 0.9852, 0.7782, 0.0002], ["In", 0.2331, 0.5083, 0.9912], ["In", 0.5066, 0.2217, 0.9858], ["In", 0.7625, 0.9852, 0.9907], ["In", 0.4414, 0.819, 0.9999], ["In", 0.7138, 0.5225, 0.0031], ["O", 0.1344, 0.586, 0.8993], ["O", 0.2706, 0.4006, 0.5898], ["O", 0.4069, 0.7024, 0.6773], ["Ti", 0.6287, 0.8343, 0.5425], ["O", 0.5738, 0.0612, 0.6243], ["O", 0.5128, 0.1095, 0.9407], ["O", 0.2809, 0.1573, 0.6645], ["Zr", 0.7671, 0.5652, 0.6488], ["O", 0.3715, 0.0669, 0.7489], ["Ti", 0.3771, 0.4961, 0.5744], ["O", 0.425, 0.5523, 0.6161], ["Zr", 0.7639, 0.2752, 0.9452], ["O", 0.7258, 0.8251, 0.7373], ["O", 0.9822, 0.3197, 0.8521], ["O", 0.5905, 0.5563, 0.8203], ["Ti", 0.9054, 0.9451, 0.8715], ["O", 0.1253, 0.0309, 0.6644], ["O", 0.8539, 0.8488, 0.9788], ["O", 0.2288, 0.9983, 0.5957], ["O", 0.2028, 0.394, 0.9456], ["O", 0.6479, 0.1512, 0.8596], ["Zr", 0.1164, 0.348, 0.8206], ["O", 0.6696, 0.5237, 0.5184], ["O", 0.9747, 0.472, 0.9159], ["O", 0.6817, 0.3587, 0.8125], ["O", 0.4204, 0.1749, 0.8164], ["O", 0.3821, 0.7461, 0.5864], ["O", 0.142, 0.909, 0.5323], ["O", 0.361, 0.9426, 0.9756], ["Ti", 0.8611, 0.8935, 0.7681], ["Zr", 0.2522, 0.9031, 0.8274], ["O", 0.2124, 0.6169, 0.6627], ["Zr", 0.7767, 0.7768, 0.934], ["O", 0.7283, 0.1215, 0.9518], ["Ti", 0.7711, 0.4585, 0.5391], ["Zr", 0.0282, 0.3172, 0.9091], ["O", 0.812, 0.4302, 0.6723], ["Ti", 0.4397, 0.7214, 0.5384], ["O", 0.251, 0.7479, 0.8048], ["Zr", 0.5025, 0.4143, 0.9222], ["Ti", 0.6215, 0.156, 0.6621], ["O", 0.9813, 0.1634, 0.8956], ["O", 0.2606, 0.2812, 0.818], ["O", 0.1451, 0.4888, 0.8], ["Ti", 0.5071, 0.2774, 0.5852], ["O", 0.7766, 0.293, 0.8903], ["Zr", 0.0998, 0.1787, 0.681], ["O", 0.5223, 0.8037, 0.5054], ["Zr", 0.916, 0.0674, 0.575], ["O", 0.1785, 0.1356, 0.5071], ["Zr", 0.3759, 0.032, 0.9266], ["O", 0.9717, 0.9646, 0.7562], ["O", 0.1498, 0.386, 0.8745], ["O", 0.4123, 0.9037, 0.8071], ["Zr", 0.5057, 0.6889, 0.6255], ["O", 0.5022, 0.9423, 0.9114], ["Ti", 0.7052, 0.973, 0.6295], ["O", 0.6321, 0.431, 0.8874], ["O", 0.1468, 0.2166, 0.9221], ["Ti", 0.3188, 0.6008, 0.6944], ["O", 0.3459, 0.8536, 0.7328], ["O", 0.058, 0.7654, 0.9418], ["Zr", 0.3683, 0.6802, 0.9021], ["Ti", 0.3121, 0.1694, 0.7871], ["Ti", 0.4482, 0.9504, 0.7597], ["O", 0.5115, 0.1806, 0.692], ["O", 0.414, 0.2792, 0.6223], ["O", 0.9593, 0.2379, 0.6851], ["O", 0.2611, 0.783, 0.9153], ["O", 0.1016, 0.5101, 0.5187], ["O", 0.4636, 0.7253, 0.9497], ["Ti", 0.2293, 0.7947, 0.7503], ["O", 0.5678, 0.725, 0.5705], ["O", 0.8619, 0.8242, 0.8899], ["O", 0.6258, 0.6112, 0.6452], ["O", 0.8051, 0.8798, 0.6362], ["O", 0.3022, 0.1509, 0.9642], ["Ti", 0.9139, 0.5951, 0.5775], ["O", 0.501, 0.1605, 0.5585], ["O", 0.6834, 0.6778, 0.9768], ["O", 0.148, 0.782, 0.7094], ["O", 0.439, 0.5812, 0.5318], ["O", 0.8843, 0.5569, 0.5281], ["O", 0.9514, 0.8639, 0.4931], ["Ti", 0.4799, 0.8999, 0.8604], ["O", 0.1375, 0.1425, 0.7356], ["O", 0.3548, 0.2584, 0.74], ["Ti", 0.6427, 0.5621, 0.8694], ["O", 0.0119, 0.7955, 0.6444], ["O", 0.304, 0.578, 0.8594], ["O", 0.0086, 0.9645, 0.9116], ["O", 0.1961, 0.9921, 0.9301], ["O", 0.7493, 0.7994, 0.5264], ["O", 0.2307, 0.0655, 0.8091], ["O", 0.3674, 0.4702, 0.7018], ["Ti", 0.0405, 0.6179, 0.9345], ["Zr", 0.2747, 0.8651, 0.5711], ["O", 0.727, 0.5691, 0.7616], ["Zr", 0.1578, 0.7564, 0.6521], ["O", 0.6121, 0.9563, 0.8521], ["O", 0.9482, 0.9151, 0.5759], ["O", 0.0708, 0.0977, 0.9802], ["O", 0.8369, 0.9184, 0.8197], ["O", 0.4541, 0.7676, 0.8657], ["Ti", 0.2843, 0.2693, 0.9354], ["Ti", 0.8435, 0.297, 0.6664], ["O", 0.1099, 0.7133, 0.5132], ["O", 0.6408, 0.9163, 0.5871], ["O", 0.7959, 0.0236, 0.8796], ["O", 0.8033, 0.5022, 0.5918], ["O", 0.5768, 0.003, 0.7718], ["Ti", 0.4188, 0.8594, 0.6796], ["O", 0.9993, 0.037, 0.8337], ["O", 0.3163, 0.5554, 0.937], ["O", 0.0013, 0.0909, 0.5285], ["Zr", 0.7265, 0.0414, 0.8214], ["O", 0.0432, 0.5589, 0.59], ["O", 0.3464, 0.3809, 0.8904], ["O", 0.2773, 0.8605, 0.6471], ["O", 0.1371, 0.8685, 0.8623], ["Ti", 0.9088, 0.8067, 0.6126], ["O", 0.7326, 0.2222, 0.6814], ["O", 0.0891, 0.3085, 0.5448], ["O", 0.3407, 0.1797, 0.8937], ["O", 0.4761, 0.3957, 0.5556], ["Ti", 0.25, 0.0102, 0.6461], ["O", 0.7006, 0.3339, 0.5522], ["O", 0.4159, 0.9498, 0.5709], ["O", 0.275, 0.3684, 0.509], ["O", 0.5055, 0.5707, 0.8994], ["Ti", 0.6591, 0.9494, 0.7307], ["O", 0.7765, 0.0815, 0.6101], ["O", 0.4053, 0.3272, 0.9589], ["O", 0.9635, 0.7285, 0.5651], ["O", 0.5609, 0.5118, 0.9664], ["Ti", 0.7465, 0.2341, 0.5839], ["Zr", 0.6352, 0.0366, 0.9094], ["O", 0.1616, 0.3018, 0.655], ["O", 0.6246, 0.249, 0.6164], ["O", 0.3478, 0.9643, 0.8716], ["Ti", 0.026, 0.8316, 0.5342], ["O", 0.8847, 0.6429, 0.9361], ["Ti", 0.1845, 0.4134, 0.5422], ["O", 0.5899, 0.9819, 0.5249], ["O", 0.9266, 0.2847, 0.9566], ["O", 0.8162, 0.65, 0.6943], ["Ti", 0.6429, 0.4733, 0.7835], ["Ti", 0.1318, 0.6306, 0.5571], ["O", 0.3843, 0.0033, 0.6768], ["Ti", 0.4076, 0.3978, 0.7439], ["Ti", 0.3826, 0.1399, 0.7011], ["Ti", 0.6586, 0.2949, 0.8587], ["O", 0.0263, 0.1428, 0.5992], ["O", 0.5155, 0.8367, 0.6448], ["O", 0.054, 0.2045, 0.8019], ["O", 0.6658, 0.6804, 0.9037], ["O", 0.7635, 0.0063, 0.7612], ["O", 0.3566, 0.4687, 0.7835], ["O", 0.7831, 0.5445, 0.8694], ["O", 0.3228, 0.7956, 0.5191], ["O", 0.2293, 0.197, 0.5853], ["O", 0.6755, 0.0184, 0.6833], ["Ti", 0.5749, 0.6405, 0.9455], ["O", 0.1707, 0.9098, 0.7757], ["O", 0.8078, 0.1615, 0.5428], ["Ti", 0.1435, 0.8601, 0.9141], ["O", 0.5247, 0.8891, 0.7185], ["O", 0.8888, 0.7515, 0.7655], ["O", 0.2522, 0.563, 0.557], ["O", 0.847, 0.6752, 0.6176], ["Ti", 0.8454, 0.5188, 0.9159], ["O", 0.6103, 0.3075, 0.9479], ["O", 0.8281, 0.1571, 0.8186], ["Ti", 0.1123, 0.1764, 0.5553], ["Ti", 0.0782, 0.0834, 0.9281], ["Ti", 0.9521, 0.1728, 0.8401], ["Zr", 0.0851, 0.0521, 0.7796], ["Zr", 0.2623, 0.5819, 0.8013], ["Ti", 0.5272, 0.0228, 0.5724], ["Ti", 0.2372, 0.4869, 0.8988], ["O", 0.275, 0.6419, 0.743], ["Ti", 0.3823, 0.2673, 0.857], ["O", 0.5434, 0.4224, 0.7514], ["O", 0.0919, 0.5837, 0.9793], ["O", 0.779, 0.4452, 0.9538], ["O", 0.5127, 0.3, 0.8706], ["O", 0.1702, 0.7499, 0.589], ["O", 0.6953, 0.9125, 0.9385], ["Ti", 0.7843, 0.6893, 0.7413], ["O", 0.8473, 0.2823, 0.6128], ["O", 0.8557, 0.3797, 0.5025], ["Ti", 0.2675, 0.282, 0.622]]}, "definitions": "The barrier for holes is the channel's valence edge less the insulator's, and that for electrons is the insulator's conduction edge less the channel's. By our own rule, the glass's valence edge passes over one filled level for every 20 anions, which in oxides usually puts it 0.2 to 0.7 eV under the highest, and with nitrogen can put it further. Its conduction edge passes over up to as many empty levels that are spread over fewer than ten atoms.", "notes_on_the_results": {"caveats": ["The channel has next to no gap in this calculation, and any that the real one has would lower the barrier for electrons."]}, "run_times": ["r²SCAN and HSE06 on the channel's crystal in our DFT code (8 atoms): 59 s on 16 vCPUs (AMD EPYC).", "melt, quench and vibrations of the glass with PET-MAD, 6 runs (102 atoms): 931 to 2,815 s each on 4 vCPUs (AMD EPYC, Intel Xeon).", "r²SCAN relaxation of the glass in our DFT code, 6 runs (102 atoms): 165 to 732 s each on 16 vCPUs (AMD EPYC, Intel Xeon).", "levels of the glass in our DFT code, once with HSE06 and twice with dielectric-dependent PBE0, 6 runs (102 atoms): 257 to 531 s each on 16 vCPUs (AMD EPYC, Intel Xeon).", "melt and quench of the insulator on the channel with PET-MAD, 10 runs (280 atoms): 704 to 1,795 s each on 16 vCPUs (AMD EPYC, Intel Xeon).", "r²SCAN relaxation of the stack in our DFT code, 10 runs (280 atoms): 520 to 1,138 s each on 16 vCPUs (AMD EPYC, Intel Xeon)."]}